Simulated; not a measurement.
{"formula": "MgPd5Bi", "space_group": "P4/mmm", "property": "electric field gradients and quadrupole couplings", "method": {"name": "r²SCAN", "program": "our DFT code", "known_error": "In our tests on 74 crystals, 83 quadrupole couplings of various elements lay typically 10% from the measured ones, and within 25% four times in five, though small ones can be far off."}, "notes": ["The gradients are for atoms at rest. Vzz is the tensor's principal value of largest size. A coupling is the size of eQVzz/h, for the isotope's tabulated quadrupole moment Q (Stone, IAEA, INDC(NDS)-0833, 2021, and for Bi arXiv:2503.19488). A site's number counts its element's sites in the structure's order. The gradients are calculated with harder PAW data than usual, which can change the gradients at elements other than Bi by about a tenth.", "Spin–orbit coupling is left out, which can move the gradients at and beside Bi. In our tests it moved some heavy elements' by next to nothing, and Bi's in Bi₂Se₃ by over half."], "caution": "Some of these results are doubtful; see the notes after them.", "structure": {"cell": {"a": 3.98, "c": 7.706}, "sites": [["Mg", "1a", 0, 0, 0], ["Pd", "1c", 0.5, 0.5, 0], ["Pd", "4i", 0, 0.5, 0.2517], ["Bi", "1d", 0.5, 0.5, 0.5]], "relaxed_in": "r²SCAN", "starting_structure": "a calculated one, made by putting other elements into a structure from the Materials Project or the Crystallography Open Database and relaxing it with the learned potential PET-OMat"}, "values": {"sites": {"Mg": {"Vzz_1e21_V_per_m2": -0.06, "asymmetry": 0.0, "isotope": "25Mg", "quadrupole_coupling_size_MHz": 0.313, "highest_NQR_line_MHz": 0.094}, "Pd1": {"Vzz_1e21_V_per_m2": -5.93, "asymmetry": 0.0, "isotope": "105Pd", "quadrupole_coupling_size_MHz": 94.6, "highest_NQR_line_MHz": 28.4}, "Pd2": {"Vzz_1e21_V_per_m2": 4.63, "asymmetry": 0.18, "isotope": "105Pd", "quadrupole_coupling_size_MHz": 73.8, "highest_NQR_line_MHz": 22.0}, "Bi": {"Vzz_1e21_V_per_m2": -22.5, "asymmetry": 0.0, "Vzz_axis": "along c", "isotope": "209Bi", "quadrupole_coupling_size_MHz": 230, "highest_NQR_line_MHz": 38.3}}}, "ground_state": {"method": "r²SCAN", "program": "our DFT code", "energy_above_hull_meV_per_atom": 10, "magnetic_order": "none"}, "notes_on_the_results": {"notes": ["By Löwdin's projections, Bi's p orbital along the axis of Vzz holds 1.12 electrons, and the two across it 1.04 each on average. These counts move charge from anions to cations, so they compare only between sites with like neighbours, and to about 0.03 electron. In our tests an imbalance of under 0.2 electron followed the gradient poorly.", "The gradient at Pd1 and Pd2 is what is left of large parts that cancel. In our repeats of gradients over 0.3 × 10²¹ V/m² that passed our other checks, our DFT code's and VASP's sizes differed by over a quarter at 3 of 36 sites of Pd and 12 of 55 of Pt.", "At Mg, Pd1 and Pd2, a coarser mesh of k-points may change the gradient by up to a quarter, or by 0.04 × 10²¹ V/m² where it is small."]}, "run_times": {"this_property": ["Our DFT code, r²SCAN single point with electric field gradients (7 atoms, 3,150 k-points, 800 eV cutoff): 25 s on 16 vCPUs (AMD EPYC).", "Our DFT code, r²SCAN single point with electric field gradients (7 atoms, 1,536 k-points, 800 eV cutoff): 45 s on 4 vCPUs (AMD EPYC).", "Our DFT code, r²SCAN single point (7 atoms, 810 k-points): 23 s on 4 vCPUs (AMD EPYC).", "Together these used 11 vCPU-minutes."]}}